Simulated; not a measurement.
{"formula": "BaLa2Ti3O10", "space_group": "Cmcm", "property": "refractive index and optical absorption", "method": {"name": "r²SCAN by independent particles, moved to HSE06's gap, without excitons, local fields, phonons or spin–orbit coupling", "program": "dft", "known_error": "In our tests on 54 crystals with direct gaps over 1.2 eV, it missed the refractive index measured below the gap by 3% on average, while Abbe numbers were about a quarter too high, and absorption near the edge was often only half the measured."}, "notes": ["r²SCAN misplaces the f levels of La, so the transitions from or to them are unreliable.", "The onsets share the error of HSE06's gap. In our tests on 25 oxides of early transition metals to which it gave 2 to 4 eV, HSE06 missed the measured gap, mostly an edge of absorption, by 0.4 eV on average, and was usually too wide.", "Coordinates of k are in the reciprocal axes of the conventional cell.", "The remaining notes are on the crystal's structure and ground state.", "The gap in r²SCAN is typically 20 to 30% too narrow, by our tests."], "values": {"refractive_index_at_long_wavelengths": 2.16, "electronic_permittivity": 4.65, "refractive_index_at_589_nm": 2.22, "refractive_index_at_589_nm_by_polarisation": {"along a": 2.21, "along b": 2.23, "along c": 2.22}, "birefringence_at_long_wavelengths": 0.028, "birefringence_at_589_nm": 0.025, "abbe_number": 26, "onset_of_direct_absorption_at_1_per_μm_eV": 4.12, "onset_above_band_gap_eV": 0.51, "onset_of_direct_absorption_at_10_per_μm_eV": 4.73, "direct_absorption_at_589_nm_per_μm": 0, "efficiency_of_an_ideal_solar_cell_0.5_μm_thick_by_direct_absorption_percent": 0.1}, "structure": {"cell": {"a": 3.914, "b": 28.37, "c": 7.679}, "sites": [["Ba", "4c", 0, 0.2589, 0.25], ["La", "4c", 0, 0.4266, 0.25], ["La", "4c", 0, 0.579, 0.25], ["Ti", "4a", 0, 0, 0], ["Ti", "8f", 0, 0.1473, 0.5039], ["O", "4b", 0, 0.5, 0], ["O", "4c", 0, 0.1456, 0.25], ["O", "4c", 0, 0.875, 0.25], ["O", "4c", 0, 0.9865, 0.25], ["O", "8f", 0, 0.0669, 0.0424], ["O", "8f", 0, 0.2081, 0.5433], ["O", "8f", 0, 0.367, 0.0064]], "relaxed_in": "r²SCAN", "starting_structure": "a calculated one from the Materials Project"}, "ground_state": {"method": "r²SCAN", "program": "dft", "energy_above_hull_meV_per_atom": 0, "magnetic_order": "none"}, "notes_on_the_results": {"notes": ["Every transition is moved up by 1.08 eV, which makes the least direct gap 3.65 eV, as in HSE06. The band gap in HSE06 is 3.61 eV, and without phonons nothing is absorbed between the two.", "The transition across r²SCAN's least direct gap, at the zone-boundary point k = (0, 1, 0), is weak: its Kane energy 2|p|²/m is 0.14 eV, as a mean over polarisations (0.15 along a, 0.00 along b and 0.26 along c). That is summed over the 2 transitions within about 0.03 eV of the lowest. The first transition at that point whose mean Kane energy is 1 eV or more lies 0.83 eV higher.", "Direct absorption that is under 1 per μm, but can still matter in a thick piece, begins at the least direct gap of 3.65 eV.", "Some polarisation reaches 1 per μm at 4.08 eV, and at 4.69 eV all of them do, a spread of 0.61 eV. By axis, it is first reached at 4.08 eV along a, 4.69 eV along b and 4.11 eV along c. In between, the strongest absorption falls back to 1.7 per μm, at 4.20 eV.", "Up to 11 eV, the mean ε₂, smoothed, has peaks of 6.1 at 6.2 eV and 5.3 at 9.0 eV.", "The remaining notes are on the crystal's structure and ground state.", "The crystal's relaxation began in space group Cmc2_1 with 32 atoms in the primitive cell, and ended within 0.03 Å of the higher symmetry of space group Cmcm."]}, "run_times": {"this_property": ["HSE06 single point with band energies (32 atoms, 36 k-points, bands at 5 k-points): 1.7 min on 16 vCPUs (AMD EPYC).", "r²SCAN single point with independent-particle optics (32 atoms, 60 k-points, 181 empty bands): 32 min on 4 vCPUs (AMD EPYC).", "r²SCAN single point with independent-particle optics (32 atoms, 60 k-points, 1 k-point for the optics, 138 empty bands): 37 s on 16 vCPUs (AMD EPYC).", "Together these used 2.7 vCPU-hours."]}}